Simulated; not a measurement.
{"property": "adsorption energy", "adsorbate": "RuCp2", "adsorbate_name": "bis(cyclopentadienyl)ruthenium", "adsorbate_formula": "C10H10Ru", "surface": "bare β-Mo₂N(001)", "series": ["Adsorption of compounds of Ru on bare β-Mo₂N(001), changing the ligands", "Adsorption of RuCp2 on the bare (100) faces of cubic nitrides and carbides, changing the compound"], "definition": "The energy of the slab with one adsorbate, less those of the relaxed clean slab and the free adsorbate, so that a negative one means binding. It has no zero-point, thermal or spin–orbit term.", "method": "Plane-wave PAW DFT, with a dipole correction and Gaussian smearing of 0.2 eV, extrapolated to none. r²SCAN+rVV10 relaxed the slabs at a cutoff of 570 eV with a shifted 2×2 mesh, and their energies are single points with a Γ-centred 3×3 mesh. rev-vdW-DF2 and vdW-DF2 each relaxed the lowest structure and its references again, with no search of its own (so a looser form may be lower in it) and with the slab scaled to its own lattice, at 510 eV (570 for vdW-DF2). The free adsorbate is in a box, at Γ with 0.01 eV of smearing, relaxed from a conformer that the learned potential OrbMol chose. The DFT code's cutoffs are the middle of a smooth edge, and its single points have its search for lower electronic states. The slab's runs have no spin, though r²SCAN+rVV10 would lower the clean one's free energy at this smearing by 0.04 eV by making it magnetic, which is probably an artefact.", "slab": "The slab was cut from the bulk crystal, with 4 atomic layers. The lowest 2 are held at the bulk's places. The best arrangements from annealing with the learned potential PET-MAD-S were at most 0.01 eV lower in DFT. Its cell has 64 Mo and 32 N, and one adsorbate on one side, which is 0.69 per nm².", "search": "The learned potential PET-MAD with D3 and another learned potential proposed poses from 240 starts and 48 further moves. DFT took a few steps in 14 trials, and went on to relax 6. The search was for the whole molecule, and didn't look for its reactions, whose products may lie much lower. A further search with PET-MAD, from 80 more starts, let the molecule's ligands slip on its metal, and DFT's trials include its best whole poses. Starts were put in contact, so a barrier may lie between the gas and a structure here.", "known_errors": "Against 5 measured energies of small molecules on RuO₂, IrO₂ and TiN, r²SCAN+rVV10 failed our check. It missed them by 0.47 eV on average (41% of their mean), mostly binding too strongly. The other methods' errors in the energies were 31% in rev-vdW-DF2, 17% in vdW-DF2 and 36% in RPBE. None of those adsorbates had Ru. Against the RPA on its own structures, on Cu, Ru, Mo and TiN, r²SCAN+rVV10 bound molecules more strongly by 0.42 eV on average (44%, in 38 cases), and atoms and radicals by 0.45 eV (12%, in 17). rev-vdW-DF2 did so by 21% and 13%. In 70 random cases, two searches that were at least as thorough as this one differed by over 0.05 eV in five (by up to 1.2 eV, or about 50%), and in a sixth only one of them found a minimum with the molecule whole. So a lower structure is missed in a few per cent or more. In 25 cases, 1.3 to 2 times the area moved the energy by 0.02 eV on average (1%), and 0.19 at most. On ten metallic faces two more held layers moved CO's and O's energies by 0.06 eV on average (2%), and by 0.13 at most.", "notes": ["A ligand has slipped or loosened, so that 4 of the molecule's 10 Ru–C bonds are still near a normal length.", "The energies here count from a higher, metastable form."], "doubts": ["Some of these results are doubtful; see the notes after them."], "adsorption_energy_eV": {"r²SCAN+rVV10": -2.6, "rev-vdW-DF2": -2.32, "vdW-DF2": null}, "why_null": {"vdW-DF2": "It didn't keep this form in that functional. It is split into C5H5Ru (bonded to the surface's Mo and N) and C5H5 (bonded to the surface's Mo). Within the adsorbate 9 Ru–C bonds opened. Within the slab 1 Mo–N bond opened."}, "agreement": "The 2 functionals agree on the sign. They span 0.28 eV, or 11% of r²SCAN+rVV10's value.", "in_r²SCAN+rVV10": {"geometry": {"about": "A bond here is a distance within 0.4 Å of the sum of two covalent radii, or 0.3 Å with H.", "binding": "Its Ru is bonded to 2 Mo and 1 N of the surface; 4 of its C are each bonded to 1 Mo of the surface; 2 of its C are each bonded to 2 Mo of the surface; 1 of its H is bonded to 1 Mo of the surface. Within the adsorbate 6 Ru–C bonds opened.", "bonds_to_the_surface": {"adsorbate Ru (which had bonds to 10 C) to surface Mo (which had 3 N among its neighbours)": {"ang": [2.49], "bond_index_ICOBI": [0.69]}, "adsorbate Ru (which had bonds to 10 C) to surface Mo (which had 2 N among its neighbours)": {"ang": [2.56], "bond_index_ICOBI": [0.58]}, "adsorbate C (which had bonds to 2 C, 1 H and 1 Ru) to surface Mo (which had 3 N among its neighbours)": {"ang": [2.23, 2.26, 2.31, 2.34], "bond_index_ICOBI": [0.58, 0.39, 0.34, 0.4]}, "adsorbate Ru (which had bonds to 10 C) to surface N (which had bonds to 5 Mo)": {"ang": [2.11], "bond_index_ICOBI": [0.31]}, "adsorbate C (which had bonds to 2 C, 1 H and 1 Ru) to surface Mo (which had 2 N among its neighbours)": {"ang": [2.25, 2.31, 2.35, 2.47], "bond_index_ICOBI": [0.6, 0.42, 0.3, 0.22]}, "adsorbate H (which had bonds to 1 C) to surface Mo (which had 3 N among its neighbours)": {"ang": [2.08], "bond_index_ICOBI": [0.1]}}, "height_of_its_lowest_C_over_the_outermost_Mo_and_N_ang": 1.58, "its_most_changed_bonds_free_and_adsorbed_ang": {"Ru–C": [[2.178, 4.026], [2.177, 4.022], [2.177, 3.063], [2.178, 3.015]], "C–C": [[1.429, 1.518], [1.429, 1.501], [1.429, 1.494], [1.429, 1.479]], "C–H": [[1.079, 1.14], [1.079, 1.122], [1.079, 1.108], [1.079, 1.103]]}, "largest_move_in_the_slab_but_for_H_ang": {"N": 0.32}, "shortest_distance_to_its_periodic_images_ang": 3.35}, "parts_of_the_energy_eV": {"straining_the_slab": 1.14, "straining_the_adsorbate": 9.0, "between_its_periodic_images_without_the_slab": 0.0, "joining_the_two_in_those_shapes": -12.74}, "rVV10's_term_within_the_whole_eV": -1.18, "bader_charges_e": {"net_on_the_adsorbate's_atoms": -1.57, "at_its_closest_bonds_before_and_after": {"adsorbate Ru (which had bonds to 10 C)": [0.67, 0.3], "surface N (which had bonds to 5 Mo)": [-1.52, -1.5], "adsorbate C (which had bonds to 2 C, 1 H and 1 Ru)": [-0.11, -0.27], "surface Mo (which had 2 N among its neighbours)": [0.62, 0.71]}}, "dipole_of_the_free_adsorbate_debye": 0.0, "work_function_clean_and_covered_eV": [3.79, 3.52], "d_band_centre_of_the_clean_site_from_the_fermi_level_eV": {"Mo": -0.35}, "other_relaxed_structures": [{"binding": "Its Ru is bonded to 2 Mo and 1 N of the surface; 3 of its C are each bonded to 2 Mo of the surface; 3 of its C are each bonded to 1 Mo of the surface; 3 of its H are each bonded to 1 Mo of the surface. Within the adsorbate 4 Ru–C bonds opened. Within the slab 1 Mo–N bond opened.", "closest_bonds": ["adsorbate Ru (which had bonds to 10 C) to surface Mo (which had 3 N among its neighbours), 2.50 Å", "adsorbate Ru (which had bonds to 10 C) to surface Mo (which had 2 N among its neighbours), 2.62 Å"], "energy_from_the_same_zero_eV": -2.29}, {"binding": "Its Ru is bonded to 1 N of the surface; 2 of its C are each bonded to 2 Mo of the surface; 2 of its C are each bonded to 1 Mo of the surface; 1 of its H is bonded to 1 Mo of the surface. Within the adsorbate 4 Ru–C bonds opened.", "closest_bonds": ["adsorbate Ru (which had bonds to 10 C) to surface N (which had bonds to 5 Mo), 2.02 Å", "adsorbate C (which had bonds to 2 C, 1 H and 1 Ru) to surface Mo (which had 3 N among its neighbours), 2.20 Å"], "energy_from_the_same_zero_eV": -1.45}, {"binding": "It is split into C10H9Ru (bonded to the surface's Mo) and H (bonded to the surface's Mo). Within the adsorbate 1 C–H bond opened.", "energy_from_the_same_zero_eV": -1.4}], "structure": {"about": "In Å, from the slab's nearest atom, with z along the outward normal.", "cell_ang": [[12.014, 0.0, 0.0], [0.0, 12.014, 0.0], [0.0, 0.0, 27.0]], "adsorbate": ["Ru 1.46 -5.33 1.81", "C 0.28 -7.00 2.74", "C 1.38 -6.50 3.51", "C 2.53 -6.98 2.78", "C 2.19 -8.25 2.06", "C 0.67 -8.28 2.05", "H -0.75 -6.81 3.01", "H 1.35 -6.01 4.48", "H 3.55 -6.78 3.08", "H 2.65 -9.14 2.53", "H 0.23 -9.15 2.57", "C 2.63 -2.63 2.40", "C 1.42 -3.37 2.81", "C 0.27 -2.62 2.29", "C 0.74 -1.37 1.71", "C 2.21 -1.38 1.77", "H 3.56 -2.74 2.94", "H 1.37 -3.75 3.82", "H -0.72 -2.73 2.72", "H 0.17 -0.44 2.03", "H 2.76 -0.44 2.05"], "nearest_atoms_of_the_slab": ["Mo 0.00 0.00 0.00", "N 1.54 -4.26 0.00", "Mo 2.94 0.09 -0.07", "Mo 3.03 -8.75 0.07", "Mo 0.04 -8.84 -0.03", "Mo 3.03 -2.67 0.10", "Mo 0.03 -2.81 -0.01", "Mo -0.16 -5.99 0.04", "Mo 3.01 -5.85 -0.15", "N -1.68 -1.36 0.24", "N 4.67 -1.31 0.30", "N 1.50 -10.39 0.15", "N -1.60 -7.40 0.27", "N 4.55 -7.34 0.29", "Mo 1.50 -1.36 -1.81", "Mo -3.08 -2.93 -0.01"]}}, "as_the_other_functionals_relaxed_it": {"rev-vdW-DF2": {"lattice_longer_by_percent": 0.3, "bond_from_its_Ru_to_Mo_ang": 2.5}}, "orbital_levels_from_the_vacuum_eV": {"about": "An empty level within 1.2 eV of the vacuum is left out.", "r²SCAN+rVV10": {"free_adsorbate": {"highest_filled": -4.82}}}, "notes_on_the_results": {"doubts": ["It counts as whole, but has 6 Ru–C bonds stretched by over 18%, and so has gone part of the way to a reaction."]}, "runs_below": "They are those on the slab with its adsorbate, and any that ran out of memory. The references' had like inputs, and are left out with their warnings. The first steps were stopped after six on purpose, which the DFT code can call a failure.", "run_times": ["relaxations with a learned potential, and not DFT (117 atoms): 63 s on one shared H100.", "search for poses with the learned potential PET-MAD-S 1.6.0 and D3, 2 runs (117 atoms): 1,455 to 1,461 s each on 16 vCPUs (AMD EPYC).", "r²SCAN+rVV10 first steps from several poses in the DFT code, 4 runs (117 atoms): 585 to 1,879 s each on 8 vCPUs (AMD EPYC).", "r²SCAN+rVV10 relaxation, 7 runs (117 atoms): 359 to 1,035 s each on 8 vCPUs (AMD EPYC, Intel Xeon).", "r²SCAN+rVV10 single point, 4 runs (117 atoms): 539 to 630 s each on 16 vCPUs (AMD EPYC, Intel Xeon).", "rev-vdW-DF2 relaxation (117 atoms): 296 s on 8 vCPUs (Intel Xeon).", "rev-vdW-DF2 single point (117 atoms): 198 s on 16 vCPUs (Intel Xeon).", "vdW-DF2 relaxation (117 atoms): 1,268 s on 8 vCPUs (AMD EPYC).", "vdW-DF2 single point (117 atoms): 222 s on 16 vCPUs (Intel Xeon)."]}